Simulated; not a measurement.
{"formula": "Ir2AlB2", "space_group": "I4/mmm", "property": "Mössbauer parameters", "of": {"nucleus": "193Ir"}, "method": {"name": "r²SCAN", "program": "dft", "known_error": "These runs use's own PAW data, which differ from the ground state's."}, "notes": ["Spin–orbit coupling is left out, which can move the gradients at and beside Ir. In our tests it moved some heavy elements' by next to nothing, and Bi's in Bi₂Se₃ by over half."], "values": {"sites": {"Ir": {"isomer_shift_mm_per_s": 0.23, "quadrupole_splitting_mm_per_s": -2.03, "Vzz_1e21_V_per_m2": -13.1, "asymmetry": 0, "Vzz_axis": "along c"}}}, "structure": {"cell": {"a": 3.05, "c": 12.134}, "sites": [["Ir", "4e", 0, 0, 0.3767], ["Al", "2a", 0, 0, 0], ["B", "4d", 0, 0.5, 0.25]], "relaxed_in": "r²SCAN", "starting_structure": "a calculated one from the Alexandria database"}, "ground_state": {"method": "r²SCAN", "program": "dft", "energy_above_hull_meV_per_atom": 57, "magnetic_order": "none"}, "notes_on_the_results": {"notes": ["The parameters are for atoms at rest. Velocities are for the γ ray of 73 keV. The splitting has the sign of eQVzz, for the ground level's tabulated quadrupole moment Q of +751 mb (Stone, IAEA, INDC(NDS)-0833, 2021).", "By Löwdin's projections in the DFT code, Ir's d orbitals hold 7.93 electrons, and dxy + dx²−y² − (dxz + dyz)/2 − dz² is +0.23, with z along the axis of Vzz. These counts move charge from anions to cations, so they compare only between sites with like neighbours, and to about 0.03 electron. A positive imbalance makes Vzz more positive, but uneven p orbitals, which aren't counted, often outweigh it.", "The isomer shift is against Ir metal, from the density at the nucleus by a straight line that is fitted to the measured shifts of 7 sites. So few sites make the known error itself unsure, and five of them are complex ions, which we calculated in salts of our own choice."]}, "run_times": {"this_property": ["r²SCAN single point with electric field gradients (5 atoms, 8,000 k-points): 14 s on 4 vCPUs (Intel Xeon).", "r²SCAN single point with electric field gradients on a coarser k-mesh as a check (5 atoms, 3,087 k-points): 8 s on 4 vCPUs (Intel Xeon).", "r²SCAN single point (5 atoms, 1,600 k-points): 8 s on 4 vCPUs (AMD EPYC).", "Together these used 2.0 vCPU-minutes."]}}